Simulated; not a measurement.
{"formula": "ScHfCu4", "space_group": "P4/mmm", "property": "electric field gradients and quadrupole couplings", "method": {"name": "r²SCAN", "program": "dft", "known_error": "In our tests on 74 crystals, none a known magnet or with a U, 83 quadrupole couplings lay typically 10% from the measured ones, but small ones can be far off, and in four salts with nearly degenerate d orbitals Fe's Mössbauer splittings were mostly 1.6 to 3 times too large."}, "notes": ["The gradients are for atoms at rest. Vzz is the tensor's principal value of largest size. A coupling is the size of eQVzz/h, for the isotope's tabulated quadrupole moment Q (Stone, IAEA, INDC(NDS)-0833, 2021). A site's number counts its element's sites in the structure's order.", "Spin–orbit coupling is left out, which can move the gradients at and beside Hf. In our tests it moved some heavy elements' by next to nothing, and Bi's in Bi₂Se₃ by over half.", "The gradients are those of the magnetic state, whose order, uneven filling of the orbitals or slight distortion can give a site a gradient or an asymmetry that the structure's symmetry forbids. Where it makes a site's atoms differ, the largest is given. An NQR line leaves out the hyperfine field of that order, which would split it."], "caution": "Some of these results are doubtful; see the notes after them.", "values": {"sites": {"Sc": {"Vzz_1e21_V_per_m2": 0.63, "asymmetry": 0.0, "isotope": "45Sc", "quadrupole_coupling_size_MHz": 3.35, "highest_NQR_line_MHz": 0.718}, "Hf": {"Vzz_1e21_V_per_m2": 5.75, "asymmetry": 0.0, "isotope": "177Hf", "quadrupole_coupling_size_MHz": 469, "highest_NQR_line_MHz": 100}, "Cu1": {"Vzz_1e21_V_per_m2": 1.36, "asymmetry": 0.0, "Vzz_axis": "along c (along its bonds to Cu and Sc)", "isotope": "63Cu", "quadrupole_coupling_size_MHz": 7.24, "highest_NQR_line_MHz": 3.62}, "Cu2": {"Vzz_1e21_V_per_m2": -0.72, "asymmetry": 0.0, "Vzz_axis": "along c (along its bonds to Cu and Hf)", "isotope": "63Cu", "quadrupole_coupling_size_MHz": 3.86, "highest_NQR_line_MHz": 1.93}}}, "structure": {"cell": {"a": 3.271, "c": 8.319}, "sites": [["Sc", "1a", 0, 0, 0], ["Hf", "1d", 0.5, 0.5, 0.5], ["Cu", "2g", 0, 0, 0.3244], ["Cu", "2h", 0.5, 0.5, 0.1752]], "relaxed_in": "r²SCAN", "starting_structure": "a calculated one from the Open Quantum Materials Database"}, "ground_state": {"method": "r²SCAN", "program": "dft", "energy_above_hull_meV_per_atom": 17, "magnetic_order": "ferromagnetic", "kind_of_order_is_decided_in_this_method": false}, "notes_on_the_results": {"notes": ["By Löwdin's projections, Cu1's d orbitals hold 9.67 electrons, and dxy + dx²−y² − (dxz + dyz)/2 − dz² is +0.02, with z along the axis of Vzz; Cu2's d orbitals hold 9.70 electrons, and dxy + dx²−y² − (dxz + dyz)/2 − dz² is +0.04, with z along the axis of Vzz. These counts move charge from anions to cations, so they compare only between sites with like neighbours, and to about 0.03 electron. A positive imbalance makes Vzz more positive, but uneven p orbitals, which aren't counted, often outweigh it.", "At Sc and Hf, a coarser mesh of k-points may change the gradient by up to a quarter, or by 0.04 × 10²¹ V/m² where it is small.", "The remaining notes are on the crystal's structure and ground state.", "The magnetic order is undecided, since a rougher run with opposed spins, which are slight within the atomic spheres, ended near or below parallel spins and wasn't followed up. DFT often gives a metal weak moments that the real one lacks, so this one's may not be real."]}, "run_times": {"this_property": ["r²SCAN single point with electric field gradients, 2 runs (6 atoms, spin-polarised): 35 s (2,000 k-points) and 62 s (4,410 k-points) on 16 vCPUs (AMD EPYC).", "r²SCAN single point (6 atoms, 968 k-points, spin-polarised): 72 s on 4 vCPUs (AMD EPYC).", "Together these used 31 vCPU-minutes."]}}